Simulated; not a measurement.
{"formula": "Na2CoH5", "space_group": "P4/mmm", "property": "Bader charges", "method": {"name": "r²SCAN, with Bader's analysis of the density", "program": "our DFT code", "known_error": "In our tests on over 100 crystals, our DFT code's and VASP's mean charges of an element differed by 0.01 e in the median, and by about 0.3 e at most, in perchlorates, where our DFT code's match a calculation with all the electrons."}, "notes": ["Sites are numbered by element in the order of the structure's list, and are given only where an element's atoms differ by 0.05 e or more.", "A Bader charge is not an oxidation state: in a salt it's usually smaller, and in an alloy it also counts how the atoms share the space.", "Our own script averages the atoms' charges, and gives any maximum of the density on a bond between two like atoms of a non-metal or metalloid to those atoms.", "The remaining notes are on the crystal's structure and ground state.", "r²SCAN puts the magnetic metals Cr, Fe and Co too low in energy beside many of their compounds, so this crystal's energy above the hull may be too high."], "values": {"mean_charges_e": {"Na": 0.86, "Co": 0.5, "H": -0.44}, "charges_of_unlike_sites_e": {"H1": -0.35, "H2": -0.46}, "mean_basin_volumes_Å3": {"Na": 9.3, "Co": 11.3, "H": 9.9}}, "structure": {"cell": {"a": 5.086, "c": 3.163}, "sites": [["Na", "2e", 0, 0.5, 0.5], ["Co", "1a", 0, 0, 0], ["H", "1b", 0, 0, 0.5], ["H", "4j", 0.2142, 0.2142, 0]], "relaxed_in": "r²SCAN", "starting_structure": "a calculated one, made by putting other elements into a structure from the Materials Project or the Crystallography Open Database and relaxing it with the learned potential PET-OMat"}, "ground_state": {"method": "r²SCAN", "program": "our DFT code", "energy_above_hull_meV_per_atom": 25, "magnetic_order": "none"}, "notes_on_the_results": {"notes": ["The basins leave out 3% of the cell, where the density is under 0.001 electrons per bohr³.", "The remaining notes are on the crystal's structure and ground state.", "At its size, the gap in r²SCAN is typically 20 to 40% too narrow, by our tests, and can be under half the real one."]}, "run_times": {"this_property": ["Our DFT code, r²SCAN single point with Bader charges (8 atoms, 448 k-points): 4 s on 4 vCPUs (AMD EPYC)."]}}